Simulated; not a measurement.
{"formula": "CdIn2SiAs4", "space_group": "I-42m", "property": "surface energy and band edges", "of": {"face": "(0 0 1)", "termination": "half a plane of In, with 2 As at 1.54 Å beneath it as cut"}, "method": {"name": "r²SCAN+rVV10 on a slab, with HSE06 for the band edges that are marked so", "program": "dft", "known_error": "In our tests on ten faces, ionisation energies were on average 0.4 eV off in HSE06 and 0.8 in r²SCAN, and up to 1.1 and 1.7 too low (MgO), and seven faces' affinities 0.3 and 0.4 eV off on average, and up to 0.9 and 1.2; the surface energy is untested."}, "notes": ["The cut leaves half of one plane on each side, and a face that ends in a whole plane can have very different values.", "The cut breaks 11.2 In–As (2.63 Å) bonds per nm², for the two new faces together.", "The slab is bare and stoichiometric. A learned potential (PET-OMat) chose its cut and starting positions, from which r²SCAN+rVV10 relaxed it, with its middle held. A reconstruction may have been missed."], "caution": "Some of these results are doubtful; see the notes after them.", "structure": {"cell": {"a": 5.989, "c": 11.529}, "sites": [["Cd", "2a", 0, 0, 0], ["In", "4d", 0, 0.5, 0.25], ["Si", "2b", 0, 0, 0.5], ["As", "8i", 0.2292, 0.2292, 0.3838]], "relaxed_in": "r²SCAN+rVV10", "starting_structure": "a calculated one from the Alexandria database", "slab": {"atoms": 32, "thickness_A": 23.1, "surface_cell": {"a": 5.99, "b": 5.99, "gamma": 90.0}}}, "values": {"surface_energy_J_per_m2": 0.89, "ionisation_energy_eV": 4.81, "electron_affinity_eV": 4.15, "ionisation_energy_hse06_eV": 4.93, "electron_affinity_hse06_eV": 3.95, "gap_at_face_eV": 0.66, "tensile_surface_stress_averaged_over_directions_N_per_m": 0.5, "outer_atoms_move_out_from_slab_middle_A": {"In": -1.23}}, "ground_state": {"method": "r²SCAN+rVV10", "program": "dft", "energy_above_hull_meV_per_atom": 4, "magnetic_order": "none"}, "notes_on_the_results": {"notes": ["Relaxing moves In atoms by up to 1.2 Å, so the values are of a face that has rearranged, and may no longer end as it was cut.", "The remaining notes are on the crystal's structure and ground state.", "At its size, the gap in r²SCAN+rVV10 is typically 20 to 40% too narrow, by our tests, and can be under half the real one."]}, "run_times": {"this_property": ["The learned potential PET-OMat, first guess at the structure, which DFT may not use (8 atoms): 7 s on 4 vCPUs (Intel Xeon).", "The learned potential PET-OMat, screening and relaxations of candidate slabs, 3 runs (at most 128 atoms): from 53 s (1 face) to 4.4 min (13 faces) on 16 vCPUs, summing to 6.7 min.", "r²SCAN+rVV10 relaxation in a fixed cell (40 atoms, 8 k-points, cell with vacuum, 4 steps): 5 s on one H100 GPU.", "r²SCAN+rVV10 relaxation in a fixed cell, 5 runs (cell with vacuum): from 28 s (32 atoms, 16 k-points, 2 steps) to 2.4 min (64 atoms, 8 k-points, 6 steps) on 16 vCPUs (AMD EPYC), summing to 5.2 min.", "r²SCAN+rVV10 single point, 6 runs: from 28 s (8 atoms, 128 k-points) to 2.3 min (40 atoms, 10 k-points, cell with vacuum) on 4 vCPUs, summing to 5.3 min.", "r²SCAN+rVV10 single point, 9 runs: from 18 s (40 atoms, 3 k-points, cell with vacuum) to 1.8 min (40 atoms, 64 k-points, cell with vacuum) on 16 vCPUs (AMD EPYC), summing to 6.3 min.", "r²SCAN+rVV10 single point with band energies, 3 runs (cell with vacuum): from 48 s (32 atoms, 25 k-points, bands at 28 k-points) to 2.9 min (64 atoms, 10 k-points, bands at 18 k-points) on 16 vCPUs (AMD EPYC), summing to 4.7 min.", "r²SCAN+rVV10 single point with band energies, 2 runs (8 atoms, bands at 1 k-point): 10 s (75 k-points) and 12 s (5×5×5 k-mesh) on 4 vCPUs (AMD EPYC).", "HSE06 single point with band energies (8 atoms, 75 k-points, bands at 1 k-point): 34 s on 16 vCPUs (AMD EPYC).", "HSE06 single point, 3 runs (cell with vacuum): from 5.2 min (24 atoms, 9 k-points) to 39 min (40 atoms, 3 k-points) on 16 vCPUs (AMD EPYC), summing to 57 min.", "Together these used 22 vCPU-hours and 5 s of an H100.", "These runs were for 3 cuts of its faces together."]}}